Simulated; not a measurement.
{"material": "Fm-3m ScSb(100) on P6₃/mmc Ru(10-10)", "family": "joints between two conductors", "design": {"substrate": "Ru", "film": "ScSb", "fit": 1}, "method": "One abrupt interface between two stoichiometric slabs in vacuum, at 0 K, with the film strained to the substrate. Indices are on the axes of each space group's standard setting. Each crystal was relaxed beforehand in r²SCAN+rVV10 in VASP. The learned potential PET-MAD ranked its faces and endings, and with D3 chose the arrangement, and but for magnetic metals and some other magnets set the film's thinning and inner displacements and each slab's far face, which DFT holds as they are. r²SCAN+rVV10 in our DFT code (PAW, 480 eV, dipole correction) relaxed up to 6 Å on each side of the interface, and the same atoms of each slab alone, for up to three pairs of endings. The values are those of the pair with the highest work of separation less the cost of its two cuts, which is the potential's less what the bare slabs gain in DFT.", "check_against_measurements": {"summary": "The works were compared with published values for 30 pairs. The 6 pairs of solid elements, whose values rest on estimated surface energies, were 0.27 J/m² off (root mean square), but the 24 of a metal on a carbide, nitride or boride, mostly measured as liquid drops and then raised by 28% (the median by which the solid metals' calculated surface energies exceed their liquids' measured surface tensions), were 1.3 J/m² too high on average, and their differences hardly beat predicting none (1.15 against 1.26 J/m²). The work functions of 41 faces, nearly all of elements, were 0.31 eV off, and 0.11 eV too low on average. Works between other compounds, and the distance, are unchecked. About a fifth of the library was added after this comparison: most of its magnets, ordered alloys and semimetals, every crystal of over 24 atoms, and those with Pr, Nd or a noble gas.", "properties": {"work of separation": {"bar": "missed, with an error in a change of 1.18 J/m², against a bar of 0.45 and 1.44 for predicting no change", "least_change_taken_as_resolved": "1.45 J/m²"}, "contact potential": {"bar": "missed, with an error in a change of 0.41 eV, against a bar of 0.30 and 0.82 for predicting no change", "least_change_taken_as_resolved": "0.45 eV"}}}, "warnings": ["Nothing tests how far the two crystals would react in time, or whether this interface could be grown. Other faces, endings or oxygen contents can give very different values."], "substrate": {"formula": "Ru", "space_group": "P6_3/mmc", "lattice_lengths_A": [2.699, 2.699, 4.267], "face": "(10-10)", "cells_in_the_ending": 1, "outer_planes_before_relaxing": "Ru, Ru at 0.8 Å, Ru at 2.3 Å", "bare_work_function_eV": 4.83}, "film": {"formula": "ScSb", "space_group": "Fm-3m", "lattice_lengths_A": [5.872, 5.872, 5.872], "face": "(100)", "cells_in_the_ending": 1, "outer_planes_before_relaxing": "ScSb, ScSb at 2.9 Å", "on_the_relaxed_bare_face": "each element's outermost atom lies at a depth of 0.0 Å for Sb and 0.3 Å for Sc", "note": "The lattice lengths are the unstrained crystal's, and the bare levels the strained film's.", "bare_work_function_eV": 4.26}, "fit": "2 cells of ScSb(100) on 3 of Ru(10-10), with [011] along [0001], in 34.6 Å² and 46 atoms; the film is strained by +2.8% and −2.5% in the plane and +0.2% along its normal", "values": {"work_of_separation_J_per_m2": 3.08, "shortest_distance_across_A": 2.54, "contact_potential_eV": -0.57}, "standard_errors": {}, "definitions": {"work_of_separation_J_per_m2": "The energy to part the interface into two relaxed slabs, with the film still strained.", "shortest_distance_across_A": "The shortest distance between an atom of the substrate and one of the film.", "contact_potential_eV": "The film's work function less the substrate's, on the bare faces that join."}, "search": ["the learned potential PET-MAD, with D3's dispersion, relaxed 32 placings, and has a work of separation of 3.16 J/m² for this one", "Ru ends, before relaxing and in one cell of its face, in Ru, Ru at 0.8 Å, Ru at 2.3 Å", "ScSb ends, before relaxing and in one cell of its face, in ScSb, ScSb at 2.9 Å"], "other_endings": [], "bonding": "shortest distance across 2.54 Å (Sb–Ru, the film's atom first); contacts within 1.17 times their covalent radii and 0.7 Å of both atoms' shortest: Sb–Ru 11.6 per nm² at 2.54–2.89 Å, Sc–Ru 26.0 per nm² at 2.73–3.19 Å", "structure": {"cell_A": [[0.0, 4.267, 0.0], [-8.097, 0.0, 0.0], [0.0, 0.0, 34.56]], "symbols": "Ru Ru Ru Ru Ru Ru Ru Ru Ru Ru Ru Ru Ru Ru Ru Ru Ru Ru Ru Ru Ru Ru Ru Ru Ru Ru Ru Ru Ru Ru Sc Sb Sc Sb Sc Sb Sc Sb Sc Sb Sc Sb Sc Sb Sc Sb", "substrate_atoms": 30, "positions_from_the_learned_potential_A": [[-2.7, 3.2, 6.74], [-4.05, 1.06, 7.4], [-4.05, 3.2, 8.92], [-5.4, 1.06, 9.69], [-2.7, 3.2, 11.28], [-4.07, 1.07, 12.03], [-4.08, 3.2, 13.59], [-5.41, 1.07, 14.42], [-2.69, 3.2, 15.79], [-3.99, 1.06, 16.56], [-8.1, 3.2, 6.74], [-1.35, 1.06, 7.4], [-1.35, 3.2, 8.92], [-2.7, 1.06, 9.69], [-0.0, 3.2, 11.28], [-1.33, 1.07, 12.03], [-1.31, 3.2, 13.59], [-2.7, 1.07, 14.27], [-8.08, 3.2, 15.95], [-1.41, 1.06, 16.56], [-5.4, 3.2, 6.74], [-6.75, 1.06, 7.4], [-6.75, 3.2, 8.92], [-0.0, 1.06, 9.69], [-5.4, 3.2, 11.28], [-6.75, 1.07, 12.05], [-6.75, 3.2, 13.66], [-8.08, 1.07, 14.42], [-5.4, 3.2, 15.95], [-6.74, 1.07, 16.89], [-4.72, 1.08, 27.52], [-6.74, 3.21, 27.82], [-6.74, 3.21, 24.79], [-4.71, 1.07, 24.7], [-4.71, 1.08, 21.84], [-6.74, 3.21, 21.84], [-6.74, 3.21, 18.89], [-4.8, 1.07, 18.99], [-0.67, 1.08, 27.52], [-2.69, 3.21, 27.82], [-2.69, 3.21, 24.79], [-0.67, 1.07, 24.7], [-0.67, 1.08, 21.84], [-2.69, 3.21, 21.68], [-2.7, 3.21, 18.54], [-0.59, 1.07, 18.99]], "relaxed_positions_A": [[-2.7, 3.2, 6.74], [-4.05, 1.06, 7.4], [-4.05, 3.2, 8.92], [-5.4, 1.06, 9.69], [-2.7, 3.2, 11.28], [-4.06, 1.07, 12.03], [-4.08, 3.2, 13.59], [-5.41, 1.07, 14.43], [-2.7, 3.2, 15.82], [-3.98, 1.07, 16.59], [-8.1, 3.2, 6.74], [-1.35, 1.06, 7.4], [-1.35, 3.2, 8.92], [-2.7, 1.06, 9.69], [-0.0, 3.2, 11.28], [-1.33, 1.07, 12.03], [-1.32, 3.2, 13.59], [-2.7, 1.07, 14.31], [-8.08, 3.2, 15.93], [-1.42, 1.07, 16.59], [-5.4, 3.2, 6.74], [-6.75, 1.06, 7.4], [-6.75, 3.2, 8.92], [-0.0, 1.06, 9.69], [-5.4, 3.2, 11.28], [-6.75, 1.07, 12.06], [-6.75, 3.2, 13.67], [-8.09, 1.07, 14.43], [-5.41, 3.2, 15.93], [-6.75, 1.07, 16.83], [-4.72, 1.08, 27.54], [-6.74, 3.21, 27.84], [-6.74, 3.21, 24.81], [-4.72, 1.07, 24.72], [-4.71, 1.07, 21.86], [-6.74, 3.21, 21.85], [-6.75, 3.21, 18.83], [-4.82, 1.07, 18.99], [-0.67, 1.08, 27.54], [-2.69, 3.21, 27.84], [-2.69, 3.21, 24.81], [-0.67, 1.07, 24.72], [-0.67, 1.07, 21.86], [-2.69, 3.21, 21.73], [-2.7, 3.21, 18.56], [-0.57, 1.07, 18.99]], "largest_force_eV_per_A": 0.031}, "run_times": ["structure search with the learned potential PET-MAD and D3 (46 atoms): 83 s on 16 vCPUs (AMD EPYC).", "r²SCAN+rVV10 relaxation of a slab in our DFT code, 3 runs (16 to 46 atoms): 31 to 79 s each on 16 vCPUs (AMD EPYC, Intel Xeon).", "r²SCAN+rVV10 single point of a slab in our DFT code, 3 runs (16 to 46 atoms): 19 to 87 s each on 16 vCPUs (AMD EPYC)."]}